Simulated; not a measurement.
{"material": "amorphous SiO₂/largely crystalline HfO₂ with an oxide layer of 75% C and 25% La", "family": "dipole layers between amorphous silica and largely crystalline hafnia", "design": {"dopant": "La", "codopant": "C", "share": 75}, "added_cations_1e14_per_cm2": {"C": 5.44, "La": 1.81}, "method": "Learned potentials made this structure. NEP89 quenched the two films, and PET-MAD relaxed them, and then, with every mass set to 25 u, melted the middle of the stack at 5000 K, held it at 3200 K for 4.5 ps, cooled it to 1400 K in 9 ps and then to 100 K, and relaxed it. r²SCAN at 500 eV (PAW, Γ point, dipole correction) then relaxed it for up to 12 steps, towards 0.12 eV/Å. Atoms tagged 0 stayed where the potentials put them, and those tagged 2 moved as one body. The undoped stacks' and crystalline oxides' values were calculated beforehand in the DFT code, with the same PAW files. A threshold shift is the vacuum step of a blank, which is the same stack with a layer of HfO₂, less this stack's. In trials with C alone, no chain of bonds joined the silica to the hafnia in 12 of 16 cells. The shift of such a cell is that of two separate faces with the oxide between them, and not of a bonded gate stack. About half of the carbon was free CO₂.", "check_against_measurements": "This method missed its check: for six elements, differences between mean shifts were 0.32 V off, where 0.25 was allowed and predicting no change gives 0.44. That supports a large change's direction, and not its size. The other quantities are unchecked.", "limits": "There is no silicon channel, gate metal or fixed charge, and the layer was put at the interface by hand. The potentials have no explicit long-range electrostatics. PET-MAD's energies favour large dipoles more than r²SCAN's do, so it probably exaggerates differences between layers. The slab's free faces can set its gap. The melt's height is fixed by an assumed volume for each oxide, which the added thickness mostly repeats.", "note": "This is one small glass. Its step scatters from glass to glass by 0.6 to 1.2 V, depending on the layer, so only the mean of many is a prediction. A state's shares are as the DFT code divides it among the atoms, and another division would give other shares.", "zero_of_the_shifts": "The blank only adds HfO₂ to HfO₂, which should shift nothing, yet its vacuum step lies 0.26 ± 0.05 V from that of the stack with no layer, for an unknown cause. So the zero of these shifts is unsure by about that much, and those from the blank were mostly more negative than the measured ones.", "left_out_of_the_mean_because": "the gap was under 0.2 eV", "r2SCAN": {"vacuum_step_hafnia_less_silica_eV": -4.637, "slab_gap_eV": 0.046, "highest_filled_state_shares": {"Si": 0.07, "O": 0.93, "Hf": 0.0, "C": 0.0, "La": 0.0}, "lowest_empty_state_shares": {"Si": 0.0, "O": 0.4, "Hf": 0.6, "C": 0.0, "La": 0.0}, "threshold_shift_V": 3.219, "largest_force_left_eV_per_angstrom": 0.805, "dopants": {"C": {"effective_coordination_number": 2.46, "oxygen_bond_angstrom": 1.22, "share_of_its_oxygens_on_Si": 0.27, "share_of_its_oxygens_on_Hf": 0.2}, "La": {"effective_coordination_number": 3.21, "oxygen_bond_angstrom": 2.263, "share_of_its_oxygens_on_Si": 0.33, "share_of_its_oxygens_on_Hf": 0.33}}, "Si_O_Si_bridges": 44, "oxygens_on_one_Si": 9, "O_O_bonds": 0}, "structure_from_the_learned_potentials": {"cell_angstrom": [10.5, 10.5, 30.0], "elements": "Si O O Si Si Si Si O O Si Si O Si O O O O O O Si O O Si O O O O Si O Si O Si O O O O O O Si O O O Si O Si O Si Si O Si O Si Si O O Si O O O O O O O Si O Si O O O O O O O O O Hf Hf Hf O O O Hf O Hf O Hf O Hf Hf Hf O O O Hf O O Hf Hf O O Hf Hf O O O Hf O O Hf O O Hf O O O O O Hf Hf O O Hf O O Hf O O Hf Hf O O O O O O O O O O O Hf O O O O O O O C O C O O C O O O La C O O C O C La O O", "tags": "00011000001101010111011001100101111101110100111110001101111001001010101012121222221222212211211211212121112211121121212211221222211121121121112211111111111111111111111", "positions_angstrom": [[0.76, 0.581, 5.867], [4.452, 4.374, 8.033], [8.65, 3.185, 6.756], [3.484, 3.04, 11.974], [9.759, 5.173, 10.413], [4.683, 7.5, 6.566], [5.706, 1.906, 5.959], [0.191, 9.733, 6.574], [2.17, 0.05, 5.214], [8.631, 1.666, 6.167], [6.957, 6.577, 10.67], [6.467, 0.095, 11.666], [9.533, 9.768, 7.716], [8.532, 7.213, 14.187], [4.379, 6.017, 5.953], [1.388, 5.515, 13.666], [1.183, 1.844, 6.792], [1.657, 0.3, 11.001], [8.378, 5.868, 10.997], [0.76, 4.162, 13.028], [5.341, 3.475, 5.695], [5.741, 10.056, 9.201], [5.29, 5.188, 12.928], [3.704, 10.429, 7.469], [3.813, 7.754, 7.922], [2.145, 7.371, 12.094], [0.289, 6.405, 10.321], [9.352, 4.511, 7.36], [2.787, 3.875, 6.056], [2.501, 6.695, 13.496], [4.206, 8.718, 5.576], [6.816, 4.817, 15.641], [10.148, 9.98, 9.207], [6.469, 5.018, 14.069], [0.053, 3.435, 14.294], [4.139, 9.528, 11.18], [7.197, 1.58, 5.416], [6.515, 8.105, 11.077], [3.238, 4.339, 9.121], [5.901, 5.652, 11.523], [8.646, 0.603, 7.409], [3.694, 3.731, 10.557], [1.56, 3.396, 7.003], [2.054, 3.38, 8.549], [2.402, 7.184, 8.478], [4.032, 6.041, 13.405], [1.109, 7.685, 10.884], [3.247, 0.371, 10.967], [1.297, 6.932, 7.383], [7.62, 7.162, 7.715], [9.89, 1.242, 5.174], [4.726, 0.668, 8.499], [5.738, 9.504, 10.737], [3.806, 1.445, 12.129], [8.622, 8.436, 7.712], [0.072, 10.346, 10.742], [6.917, 6.627, 9.077], [3.773, 1.204, 9.669], [4.789, 3.611, 12.834], [9.582, 4.357, 8.956], [0.354, 4.46, 6.724], [0.094, 8.819, 11.393], [4.675, 0.869, 5.24], [4.265, 4.461, 6.408], [9.481, 0.352, 12.071], [3.661, 10.243, 5.844], [2.788, 5.845, 9.384], [8.454, 5.859, 7.131], [1.976, 8.25, 9.648], [5.608, 1.663, 7.576], [10.349, 4.311, 11.693], [6.298, 7.531, 6.828], [10.094, 5.083, 21.144], [6.485, 1.558, 24.824], [4.836, 8.561, 21.159], [5.047, 1.557, 23.298], [5.939, 1.417, 19.318], [10.302, 5.052, 23.294], [6.159, 10.306, 23.011], [8.93, 5.051, 24.762], [3.633, 6.812, 22.819], [10.297, 1.556, 23.295], [2.269, 1.208, 20.15], [5.044, 8.558, 23.304], [3.631, 10.31, 22.816], [7.632, 10.305, 24.396], [8.891, 3.297, 22.811], [3.524, 6.884, 20.643], [7.635, 6.804, 24.396], [7.636, 3.302, 24.394], [1.744, 3.592, 19.648], [1.733, 8.899, 17.847], [3.674, 8.562, 24.776], [10.101, 3.495, 16.202], [7.502, 5.111, 20.61], [8.885, 6.807, 22.812], [3.474, 10.268, 20.751], [8.71, 10.291, 20.63], [1.233, 8.557, 24.823], [7.324, 9.189, 14.209], [2.382, 6.807, 24.401], [8.563, 3.456, 20.787], [6.168, 3.305, 23.003], [9.961, 1.601, 21.09], [9.635, 3.419, 19.094], [3.517, 3.184, 20.558], [0.919, 3.304, 23.003], [6.491, 5.053, 24.824], [0.517, 1.77, 19.229], [2.827, 2.854, 15.904], [0.282, 1.957, 17.253], [2.384, 3.304, 24.397], [4.695, 2.958, 19.049], [7.483, 8.375, 20.732], [0.911, 6.806, 23.01], [10.212, 10.303, 19.257], [0.909, 10.308, 23.01], [0.48, 5.097, 19.115], [2.38, 10.308, 24.4], [8.926, 8.556, 24.767], [7.198, 7.095, 18.186], [6.025, 8.618, 19.355], [3.675, 1.557, 24.772], [3.64, 3.303, 22.815], [8.632, 6.732, 20.761], [6.16, 6.807, 23.013], [1.238, 5.054, 24.823], [10.296, 8.557, 23.296], [5.051, 5.054, 23.299], [1.934, 6.491, 19.427], [7.431, 1.806, 20.59], [9.853, 6.886, 19.138], [8.882, 10.307, 22.809], [4.217, 5.031, 21.072], [4.743, 1.485, 21.168], [6.486, 8.556, 24.826], [9.969, 8.589, 21.184], [5.785, 3.656, 16.238], [1.233, 1.56, 24.825], [7.287, 10.259, 19.127], [0.722, 8.436, 19.425], [0.559, 4.899, 17.136], [3.679, 5.055, 24.768], [8.925, 1.551, 24.769], [5.786, 1.597, 15.386], [3.43, 4.997, 16.528], [2.536, 7.601, 14.805], [6.299, 6.258, 16.278], [7.936, 8.202, 14.177], [2.251, 8.672, 20.742], [6.462, 7.216, 17.176], [4.552, 7.21, 19.009], [8.797, 1.274, 15.164], [9.249, 1.532, 11.51], [4.711, 10.248, 19.129], [2.056, 3.268, 12.617], [8.268, 4.324, 16.006], [6.449, 1.651, 13.04], [6.076, 2.336, 16.339], [5.771, 8.275, 17.012], [6.616, 1.932, 17.405], [9.41, 0.291, 15.331], [9.991, 9.816, 15.496], [3.133, 3.918, 16.215], [3.181, 7.598, 16.923], [9.978, 1.663, 10.48], [8.394, 2.335, 11.972]]}, "structure_after_r2SCAN": {"cell_angstrom": [10.5, 10.5, 30.0], "elements": "Si O O Si Si Si Si O O Si Si O Si O O O O O O Si O O Si O O O O Si O Si O Si O O O O O O Si O O O Si O Si O Si Si O Si O Si Si O O Si O O O O O O O Si O Si O O O O O O O O O Hf Hf Hf O O O Hf O Hf O Hf O Hf Hf Hf O O O Hf O O Hf Hf O O Hf Hf O O O Hf O O Hf O O Hf O O O O O Hf Hf O O Hf O O Hf O O Hf Hf O O O O O O O O O O O Hf O O O O O O O C O C O O C O O O La C O O C O C La O O", "tags": "00011000001101010111011001100101111101110100111110001101111001001010101012121222221222212211211211212121112211121121212211221222211121121121112211111111111111111111111", "positions_angstrom": [[0.76, 0.581, 5.867], [4.452, 4.374, 8.033], [8.65, 3.185, 6.756], [3.417, 3.147, 11.967], [9.664, 5.264, 10.338], [4.683, 7.5, 6.566], [5.706, 1.906, 5.959], [0.191, 9.733, 6.574], [2.17, 0.05, 5.214], [8.631, 1.666, 6.167], [6.903, 6.628, 10.669], [6.467, 0.173, 11.665], [9.533, 9.768, 7.716], [8.316, 7.654, 13.684], [4.379, 6.017, 5.953], [1.303, 5.606, 13.784], [1.183, 1.844, 6.792], [1.687, 0.39, 11.013], [8.248, 5.79, 11.039], [0.721, 4.309, 12.97], [5.341, 3.475, 5.695], [5.73, 10.056, 9.216], [5.104, 5.387, 12.826], [3.704, 10.429, 7.469], [3.813, 7.754, 7.922], [1.953, 7.15, 11.846], [-0.029, 6.629, 10.11], [9.352, 4.511, 7.36], [2.787, 3.875, 6.056], [2.32, 6.811, 13.339], [4.206, 8.718, 5.576], [6.521, 5.198, 15.519], [10.136, 10.009, 9.208], [6.295, 5.385, 13.952], [-0.159, 3.58, 14.124], [4.146, 9.604, 11.247], [7.197, 1.58, 5.416], [6.529, 8.168, 11.125], [3.194, 4.401, 9.078], [5.712, 5.781, 11.411], [8.646, 0.603, 7.409], [3.612, 3.822, 10.553], [1.56, 3.396, 7.003], [2.054, 3.38, 8.549], [2.332, 7.223, 8.335], [3.863, 6.229, 13.369], [0.972, 7.751, 10.696], [3.272, 0.453, 10.984], [1.299, 6.984, 7.218], [7.62, 7.162, 7.715], [9.89, 1.242, 5.174], [4.726, 0.668, 8.499], [5.737, 9.553, 10.757], [3.79, 1.564, 12.14], [8.622, 8.436, 7.712], [0.118, 10.434, 10.695], [6.923, 6.687, 9.091], [3.824, 1.252, 9.686], [4.686, 3.794, 12.822], [9.582, 4.357, 8.956], [0.354, 4.46, 6.724], [0.142, 8.935, 11.407], [4.675, 0.869, 5.24], [4.265, 4.461, 6.408], [9.463, 0.527, 11.928], [3.661, 10.243, 5.844], [2.668, 5.882, 9.304], [8.454, 5.859, 7.131], [1.904, 8.305, 9.527], [5.608, 1.663, 7.576], [10.436, 4.532, 11.597], [6.298, 7.531, 6.828], [9.052, 5.382, 20.922], [5.432, 1.857, 24.588], [3.853, 8.874, 20.937], [3.994, 1.856, 23.062], [4.966, 1.726, 19.075], [9.25, 5.351, 23.058], [5.106, 10.605, 22.775], [7.877, 5.35, 24.526], [2.58, 7.111, 22.582], [9.244, 1.855, 23.059], [1.324, 1.515, 19.948], [3.992, 8.857, 23.068], [2.578, 10.609, 22.579], [6.58, 10.604, 24.16], [7.839, 3.596, 22.574], [2.552, 7.191, 20.392], [6.582, 7.103, 24.16], [6.583, 3.6, 24.158], [0.761, 3.888, 19.563], [0.709, 9.032, 17.554], [2.621, 8.861, 24.54], [9.724, 3.732, 15.956], [6.503, 5.366, 20.356], [7.832, 7.106, 22.575], [2.519, 10.571, 20.505], [7.748, 10.575, 20.403], [0.18, 8.856, 24.587], [7.134, 9.574, 14.273], [1.33, 7.106, 24.164], [7.591, 3.742, 20.534], [5.115, 3.604, 22.766], [8.962, 1.883, 20.887], [8.718, 3.684, 18.863], [2.559, 3.493, 20.338], [-0.134, 3.603, 22.767], [5.438, 5.352, 24.588], [-0.407, 2.048, 19.054], [2.4, 3.585, 15.938], [-0.313, 2.193, 17.093], [1.331, 3.603, 24.161], [3.695, 3.241, 18.804], [6.492, 8.678, 20.589], [-0.141, 7.105, 22.774], [9.261, 10.59, 19.046], [-0.143, 10.606, 22.773], [-0.462, 5.366, 18.898], [1.327, 10.607, 24.164], [7.873, 8.856, 24.53], [6.261, 7.247, 18.299], [5.073, 8.916, 19.188], [2.622, 1.856, 24.536], [2.588, 3.602, 22.578], [7.615, 7.0, 20.479], [5.107, 7.106, 22.776], [0.186, 5.353, 24.587], [9.244, 8.856, 23.06], [3.998, 5.353, 23.063], [0.871, 6.756, 19.466], [6.441, 2.109, 20.356], [8.878, 7.134, 18.87], [7.829, 10.606, 22.573], [3.276, 5.347, 20.84], [3.771, 1.783, 20.936], [5.433, 8.855, 24.59], [8.974, 8.858, 20.937], [5.406, 4.199, 16.238], [0.18, 1.859, 24.588], [6.312, 10.532, 18.939], [-0.252, 8.675, 19.177], [0.008, 5.162, 17.0], [2.626, 5.354, 24.532], [7.872, 1.85, 24.533], [5.691, 2.275, 15.107], [2.932, 5.762, 16.53], [2.26, 7.97, 14.45], [6.217, 6.706, 16.131], [7.722, 8.616, 13.952], [1.283, 9.018, 20.468], [5.908, 7.483, 17.107], [3.503, 7.634, 18.725], [8.571, 1.565, 14.761], [9.31, 1.694, 11.302], [3.731, 10.543, 18.844], [2.012, 3.373, 12.677], [7.917, 4.543, 15.859], [6.5, 1.917, 12.783], [5.645, 2.864, 16.195], [5.223, 8.532, 16.875], [5.822, 2.294, 17.319], [9.324, 0.66, 14.83], [10.04, 10.264, 14.924], [2.657, 4.672, 16.229], [2.544, 8.439, 16.524], [10.112, 1.778, 10.336], [8.441, 2.534, 11.682]]}, "run_times": ["melt and quench of 2 cells with the learned potential PET-MAD, 64 runs (167 atoms): 2,798 to 6,594 s each on 4 vCPUs (AMD EPYC, Intel Xeon).", "r²SCAN relaxation, 121 runs (167 atoms): 194 to 1,022 s each on 16 vCPUs (AMD EPYC, Intel Xeon).", "HSE06 single point, 4 runs (167 atoms): 457 to 934 s each on 16 vCPUs (AMD EPYC, Intel Xeon)."]}